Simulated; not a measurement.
{"formula": "Co(NO3)2·2H2O", "space_group": "P2_1/c", "property": "altermagnetism and spin splitting", "method": {"name": "r²SCAN+U+rVV10 (U = 2.3 eV on Co)", "program": "dft", "known_error": "Its classing of a given order agreed with a second analysis for all 137 antiferromagnets in our tests, and r²SCAN overstated the largest splitting by 40% in the one metal that we set against photoemission (Yang et al., arXiv:2405.12575)."}, "notes": ["These values belong to the calculated collinear order, which may well not be the real one, and another order would have others.", "A mean splitting is over a k-mesh with points where symmetry allows no splitting, which in our tests made it typically 5% too low, and can hide most of a small one.", "The remaining notes are on the crystal's structure and ground state.", "In our tests on oxides, the gap in r²SCAN with a U missed measured ones by 0.5 eV on average, and was about as often too wide as too narrow.", "r²SCAN+U+rVV10 can choose the wrong magnetic order, or give one to a crystal that really has none."], "caution": "Some of these results are doubtful; see the notes after them.", "values": {"is_altermagnet": true, "largest_spin_moment_within_a_sphere_μB": 2.62, "wave_type": "d", "mean_splitting_in_the_top_1_eV_of_filled_states_eV": 0.013, "mean_splitting_in_the_bottom_1_eV_of_empty_states_eV": 0.01, "largest_splitting_in_those_filled_states_eV": 0.079, "is_clearly_below_other_sorts_of_order": false, "best_other_order_less_best_altermagnet_meV_per_magnetic_atom": -0.1}, "structure": {"cell": {"a": 5.59, "b": 8.491, "c": 7.953, "beta": 132.28}, "sites": [["Co", "2a", 0, 0, 0], ["N", "4e", 0.0843, 0.1999, 0.3475], ["H", "4e", 0.3705, -0.0128, 0.7788], ["H", "4e", 0.4648, 0.6112, 0.1677], ["O", "4e", 0.0418, 0.5728, 0.267], ["O", "4e", 0.0493, 0.7387, 0.5894], ["O", "4e", 0.3232, 0.242, 0.8939], ["O", "4e", 0.4909, 0.0119, 0.2552]], "relaxed_in": "r²SCAN+U+rVV10 (U = 2.3 eV on Co)", "starting_structure": "a calculated one from the Materials Project"}, "ground_state": {"method": "r²SCAN+U+rVV10", "program": "dft", "energy_above_hull_meV_per_atom": 0, "magnetic_order": "antiferromagnetic"}, "notes_on_the_results": {"notes": ["In the calculated order, spins are parallel out to 5.59 Å, and opposed in all of the Co–Co pairs at 5.82 Å and in none at 5.89 Å. The real crystal's pattern can be another.", "It is an altermagnet, of d-wave type. No translation or inversion takes one spin's atoms to the other's, but a twofold screw rotation does. So the two spins' bands are split, with a sign that changes across two surfaces through Γ. Of the orders that were searched, the best that isn't an altermagnet lies within 0.5 meV per Co of it, which is too close to rank. That compares the best order of each sort on the structure and k-points of the search's rougher runs, and so leaves out what each gains by relaxing. An order that alternates from cell to cell is no altermagnet. For each of the 7 distinct ways to double the cell, the one that is most like this order was also run, with no atom moved from this order's own relaxed structure. The lowest of those, which alternates across the (100) planes, lies within 0.5 meV per Co of it, which is too close to rank. The energy that is given for the best other order counts the lowest of the doubled cells too.", "The splittings leave out spin–orbit coupling, and are between each band and the same band of the other spin at its k-point. The largest splitting found in the top 1 eV of the filled states is 0.079 eV, between −0.92 and −0.84 eV from the valence top, at a point near k = (0.12, 0.37, 0.13). Bands are paired in order of energy, which understates a splitting where they cross. Here k is in the reciprocal axes of the conventional cell."]}, "run_times": {"this_property": ["r²SCAN+U+rVV10 single point, 8 runs (spin-polarised): from 17 s (30 atoms, 64 k-points) to 46 s (60 atoms, 32 k-points) on 16 vCPUs (AMD EPYC), summing to 4.1 min."]}}